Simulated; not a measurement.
{"formula": "BiMnTeO6", "space_group": "P2_1/c", "property": "electric field gradients and quadrupole couplings", "method": {"name": "r²SCAN+U (U = 1.7 eV on Mn)", "program": "dft", "known_error": "In our tests on 74 crystals, none a known magnet or with a U, 83 quadrupole couplings lay typically 10% from the measured ones, but small ones can be far off, and in four salts with nearly degenerate d orbitals Fe's Mössbauer splittings were mostly 1.6 to 3 times too large."}, "notes": ["The gradients are for atoms at rest. Vzz is the tensor's principal value of largest size. A coupling is the size of eQVzz/h, for the isotope's tabulated quadrupole moment Q (Stone, IAEA, INDC(NDS)-0833, 2021, and for Bi arXiv:2503.19488). A site's number counts its element's sites in the structure's order. The gradients are calculated with harder PAW data than usual, which can change the gradients at elements other than Bi by about a tenth.", "Spin–orbit coupling is left out, which can move the gradients at and beside Bi and Te. In our tests it moved some heavy elements' by next to nothing, and Bi's in Bi₂Se₃ by over half.", "The gradients are those of the magnetic state, whose order, uneven filling of the orbitals or slight distortion can give a site a gradient or an asymmetry that the structure's symmetry forbids. Where it makes a site's atoms differ, the largest is given. An NQR line leaves out the hyperfine field of that order, which would split it.", "The remaining notes are on the crystal's structure and ground state.", "In our tests on oxides, the gap in r²SCAN with a U missed measured ones by 0.5 eV on average, and was about as often too wide as too narrow.", "r²SCAN+U can choose the wrong magnetic order, or give one to a crystal that really has none."], "caution": "Some of these results are doubtful; see the notes after them.", "values": {"sites": {"Bi": {"Vzz_1e21_V_per_m2": -14.1, "asymmetry": 0.21, "Vzz_axis": "at 29° to its shortest bond (to O)", "isotope": "209Bi", "quadrupole_coupling_size_MHz": 143, "highest_NQR_line_MHz": 23.8}, "Mn": {"Vzz_1e21_V_per_m2": -3.78, "asymmetry": 0.66, "isotope": "55Mn", "quadrupole_coupling_size_MHz": 30.1, "highest_NQR_line_MHz": 8.43}, "Te": {"Vzz_1e21_V_per_m2": 5.46, "asymmetry": 0.27}, "O1": {"Vzz_1e21_V_per_m2": 9.79, "asymmetry": 0.88, "isotope": "17O", "quadrupole_coupling_size_MHz": 6.06, "highest_NQR_line_MHz": 1.63}, "O2": {"Vzz_1e21_V_per_m2": 11.4, "asymmetry": 0.64, "isotope": "17O", "quadrupole_coupling_size_MHz": 7.03, "highest_NQR_line_MHz": 1.97}, "O3": {"Vzz_1e21_V_per_m2": -9.64, "asymmetry": 0.92, "isotope": "17O", "quadrupole_coupling_size_MHz": 5.97, "highest_NQR_line_MHz": 1.6}, "O4": {"Vzz_1e21_V_per_m2": 11.6, "asymmetry": 0.53, "isotope": "17O", "quadrupole_coupling_size_MHz": 7.19, "highest_NQR_line_MHz": 2.05}, "O5": {"Vzz_1e21_V_per_m2": -10.2, "asymmetry": 0.77, "isotope": "17O", "quadrupole_coupling_size_MHz": 6.33, "highest_NQR_line_MHz": 1.74}, "O6": {"Vzz_1e21_V_per_m2": -8.98, "asymmetry": 0.96, "isotope": "17O", "quadrupole_coupling_size_MHz": 5.56, "highest_NQR_line_MHz": 1.48}}}, "structure": {"cell": {"a": 5.182, "b": 9.108, "c": 9.972, "beta": 90.09}, "sites": [["Bi", "4e", 0.2408, 0.2392, 0.5003], ["Mn", "4e", 0.2759, 0.585, 0.7454], ["Te", "4e", 0.2358, 0.5838, 0.2659], ["O", "4e", 0.0419, 0.0492, 0.6534], ["O", "4e", 0.0652, 0.0814, 0.1242], ["O", "4e", 0.1295, 0.748, 0.1551], ["O", "4e", 0.3977, 0.7326, 0.3728], ["O", "4e", 0.404, 0.0775, 0.8624], ["O", "4e", 0.4622, 0.0579, 0.3453]], "relaxed_in": "r²SCAN+U (U = 1.7 eV on Mn)", "starting_structure": "a calculated one from the Open Quantum Materials Database"}, "ground_state": {"method": "r²SCAN+U", "program": "dft", "energy_above_hull_meV_per_atom": 0, "magnetic_order": "antiferromagnetic"}, "notes_on_the_results": {"notes": ["By Löwdin's projections, Bi's p orbital along the axis of Vzz holds 0.50 electrons, and the two across it 0.47 each on average. These counts move charge from anions to cations, so they compare only between sites with like neighbours, and to about 0.03 electron. In our tests an imbalance of under 0.2 electron followed the gradient poorly.", "Where the asymmetry is near 1, Vzz's sign and axis say little.", "The remaining notes are on the crystal's structure and ground state.", "The electrons with a U may settle in several states, and this is the lowest that a search found in this cell."]}, "run_times": {"this_property": ["r²SCAN+U single point with electric field gradients (36 atoms, 90 k-points, spin-polarised, 800 eV cutoff): 6.0 min on 16 vCPUs (AMD EPYC).", "r²SCAN+U single point (36 atoms, 90 k-points, spin-polarised): 2.4 min on 16 vCPUs (AMD EPYC).", "Together these used 2.2 vCPU-hours."]}}